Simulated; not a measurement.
{"formula": "InAlAs2", "space_group": "R3m", "property": "point defect", "of": {"defect": "As vacancy", "site": ["As", "3a", 0, 0, 0.6186]}, "method": {"name": "r²SCAN+rVV10 supercell at one k-point, searched from several starting structures in PBEsol, corrected for its size, and set against HSE06's band edges", "program": "VASP 6.6.1, with our DFT code for the band edges and the permittivity, and pydefect 0.10.1 for the correction", "known_error": "Seven anion vacancies' levels were 0.6 eV from measured ones on average; formation energies were 0.5 eV off for Schottky and Frenkel pairs, nearly all in halides, and a like calculation of neutral oxygen vacancies was 0.8 eV off."}, "caution": "The crystal's structure or ground state is in some doubt; see the notes after the results.", "values": {"host_band_gap_eV": 1.38, "stable_charges": [1, 0, -1], "transition_levels": [{"charges": "+1/0", "above_valence_band_eV": 0.54, "below_conduction_band_eV": 0.85}, {"charges": "0/-1", "above_valence_band_eV": 0.77, "below_conduction_band_eV": 0.61}], "formation_energy_with_fermi_level_at_valence_band_top_eV": {"+3": 2.13, "+1": 1.3, "0": 1.83, "-1": 2.6, "-2": 4.15, "-3": 5.8}, "formation_energy_with_fermi_level_in_mid_gap_eV": 1.83, "growth_for_these_energies": {"favours_the_defect": "most", "chemical_potentials_from_elements_at_0_K_eV": {"As": -0.72}, "in_equilibrium_with": ["the phases into which the crystal would decompose, in its place", "elemental In", "solid AlAs from the Materials Project"]}, "opposite_growth": {"chemical_potentials_from_elements_at_0_K_eV": {"As": 0.0}, "in_equilibrium_with": ["the phases into which the crystal would decompose, in its place", "elemental As"], "adds_to_formation_energy_eV": 0.72}, "unpaired_electrons": {"+1": 0, "0": 1, "-1": 0}, "capture_of_a_carrier": {"charge_before": -1, "captures": "hole", "zero_phonon_line_eV": 0.77, "relaxation_energy_eV": 0.37, "mean_phonon_energy_meV": 13, "huang_rhys_factor": 29.7, "classical_barrier_to_nonradiative_capture_eV": 0.11, "emission_peak_if_radiative_eV": 0.4, "emission_width_at_300_K_eV": 0.33}}, "structure": {"cell": {"a": 4.149, "c": 20.368}, "sites": [["In", "3a", 0, 0, 0], ["Al", "3a", 0, 0, 0.4989], ["As", "3a", 0, 0, 0.1293], ["As", "3a", 0, 0, 0.6186]], "relaxed_in": "r²SCAN+rVV10", "starting_structure": "a guess, made by putting other elements into another crystal's structure, and relaxing or resizing it with learned potentials"}, "ground_state": {"method": "r²SCAN+rVV10", "program": "our DFT code", "energy_above_hull_meV_per_atom": 25, "magnetic_order": "none"}, "notes_on_the_results": {"notes": ["Charges from +3 to −3 were calculated, in a supercell of 48 atoms whose images lie 11.0 Å apart. There, at one mean-value k-point, away from Γ, VASP relaxed 20 defect structures with PBEsol, and then, with r²SCAN+rVV10, the best at each charge that the defect held. A relaxation stops, often at its first step in the second functional, once it is predicted to gain under 4 meV more in the first or 8 meV in the second, and that gain is counted. One that runs out of steps may have up to 50 meV left. The size correction (after Kumagai and Oba) uses a static permittivity of 12.2. Of two sites it is on the one that is lowest at a charge of +3, by 1.01 eV in PBEsol. Its other charges were started only there, and on another site its levels may differ.", "Aligned by the mean electrostatic potential, HSE06's valence-band top lies 0.18 eV below r²SCAN+rVV10's, and its conduction-band bottom 0.11 eV above r²SCAN+rVV10's, whose gap is 1.09 eV with the supercell's settings. Unless it is said below, a deep level stays put while those edges move, so its depth changes by that edge's shift.", "At a charge of +1, its nearest Al (at first 2.44 Å away) moves about 0.4 Å outwards, and its 3 nearest In (at first 2.59 Å away) move about 0.4 Å inwards. At a charge of 0, with one unpaired electron and 46% of the atoms' spin on two In, its nearest Al (at first 2.44 Å away) moves about 0.35 Å outwards, and its 3 nearest In (at first 2.59 Å away) move by 0.4 to 0.7 Å inwards. At a charge of −1, its nearest Al (at first 2.44 Å away) moves about 0.15 Å inwards, and its 3 nearest In (at first 2.59 Å away) move by 0.3 to 0.7 Å inwards.", "At a charge of −3 it or the atoms near it can rearrange, but the best such structure that was found misses being stable by 0.44 eV where it comes nearest: its nearest Al (at first 2.44 Å away) moves about 0.35 Å inwards, and its 3 nearest In (at first 2.59 Å away) move by 0.5 to 0.8 Å inwards.", "These energies put the crystal 24 meV per atom above its competing phases of other formulas, which is within the functional's error, so it is taken as level with them, which narrows the chemical potentials' range or fixes them.", "At a charge of −1 the defect can capture a hole from the valence-band top, which frees 0.77 eV. The atoms then move, by 10.3 amu^½ Å in mass-weighted distance, and give 0.37 eV to phonons, so the emission peaks at 0.40 eV. Of that relaxation, 0.03 eV is the correction for the cell's size, mostly for the ions' polarisation beyond it. The motion and its forces are only those within the cell. By the forces that set off that motion, the phonons' mean energy is 13 meV, and so the Huang–Rhys factor is 30. That makes the band 0.16 eV wide at half its height in the cold, and 0.33 eV at 300 K. The two states' parabolas cross 0.11 eV up, which is the classical barrier to capture without light. Any error in HSE06's gap passes into these energies. Stiff modes rule the phonons' mean energy, so the Huang–Rhys factor is a lower bound. In our tests in GaN, this method's emission peaks were 0.15 to 0.9 eV too low.", "The size correction reaches 1.6 eV, so the energy at a charge of −3 is less sure. The charge 0 is stable by only 0.12 eV, which is within this method's error, so it may not be stable at all.", "The remaining notes are on the crystal's structure and ground state.", "The crystal lies 25 meV per atom above another structure of this formula, one from Alexandria in space group I-42d.", "At its size, the gap in r²SCAN+rVV10 is typically 20 to 40% too narrow, by our tests, and can be under half the real one."]}, "run_times": {"this_property": ["Our DFT code, r²SCAN single point, 2 runs (4 atoms): 5 s (108 k-points) and 5 s (392 k-points) on 4 vCPUs (AMD EPYC).", "Our DFT code, r²SCAN single point with band energies, 3 runs (4 atoms): from 5 s (108 k-points, bands at 68 k-points) to 6 s (196 k-points, bands at 4 k-points) on 4 vCPUs (AMD EPYC), summing to 17 s.", "Our DFT code, HSE06 single point with band energies (4 atoms, 196 k-points, bands at 1 k-point): 26 s on 16 vCPUs (AMD EPYC).", "Our DFT code, r²SCAN DFPT Γ-point phonons, permittivity and Born charges with their ground state (4 atoms, 256 k-points, 1,372-point k-mesh for the density and further k-points of its own for the field's response): 38 s on 16 vCPUs (AMD EPYC).", "pydefect, finite-size charge corrections, 23 runs: 1 to 3 s each on 4 vCPUs, summing to 49 s.", "Its runs, timed or not, include those on the perfect crystal, and any on an element, but not those behind its hull of competing phases."]}}